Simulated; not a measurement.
{"series": "The resistivity of Ga in place of an atom in conductors for wiring", "what_changes": "the conductor, and the site in a compound", "about": "These values are gathered from the members' own records, and the series may have further members that aren't given here. A pair of members is compared in the methods that have both. The methods disagree on it if two put it in opposite orders, each by more than any stated margin, and it's otherwise too close to tell if one is within that margin. Signs are counted likewise. A percentage is null where the mean size is within the margin. Agreement between methods doesn't show that they're right.", "quantities": [{"quantity": "the added resistivity in the dilute limit, in µΩ·cm per at.%, as a mean over directions", "methods_and_checks": ["The cold residual resistivity of a lone relaxed defect, by plane-wave PAW DFT, with no spin–orbit coupling. This method passed its lab check on elemental metals. The main method differed from the measured residual resistivities of 67 solutes and vacancies, in 12 elemental metals, by 30% on average, where our limit for passing is 35%. The 6 vacancies were off by a factor of 1.6 on average (5 too high), and the 12 solutes in cobalt by a factor of 1.6 on average (11 too low). The worst was a magnetic solute, too low by a factor of 4.9 in r²SCAN, but within a quarter in three other functionals. The main method differed from 6 less certain values, among them Ru's only two, by a factor of 2.3 on average. We found no measurement for Rh, Ir or a compound."], "members": [{"member": "Cu: Ga on the Cu site", "r²SCAN": 1.22, "PBEsol": 1.15, "RPBE": 1.25, "LAK": 1.39}, {"member": "Al3Sc: Ga on the Al site", "r²SCAN": 0.233, "PBEsol": 0.226, "RPBE": 0.22, "LAK": 0.221}, {"member": "Al3Sc: Ga on the Sc site", "note": "In r²SCAN it lies 0.2 eV above two separate defects, Ga on the Al site and Al on the Sc site, so it's probably only metastable against parting into those.", "r²SCAN": 13.6, "PBEsol": 13.2, "RPBE": 12.3, "LAK": 13.9}, {"member": "CoSi2: Ga on the Co site", "r²SCAN": 3.8, "PBEsol": 3.77, "RPBE": 3.92, "LAK": 3.96}, {"member": "CoSi2: Ga on the Si site", "r²SCAN": 1.47, "PBEsol": 1.37, "RPBE": 1.42, "LAK": 1.51}, {"member": "CuAl2: Ga on the Al site", "r²SCAN": 0.412, "PBEsol": 0.343, "RPBE": 0.304, "LAK": 0.328}, {"member": "CuAl2: Ga on the Cu site", "r²SCAN": 1.15, "PBEsol": 1.01, "RPBE": 0.935, "LAK": 1.19}, {"member": "Ir: Ga on the Ir site", "r²SCAN": 3.94, "PBEsol": 3.91, "RPBE": 3.94, "LAK": 4.03}, {"member": "Mo: Ga on the Mo site", "note": "Its r²SCAN energy of formation is about 0.3 eV lower than in the small cell, and so may not have converged.", "r²SCAN": 6.07, "PBEsol": 5.58, "RPBE": 5.85, "LAK": 6.92}, {"member": "NiAl: Ga on the Al site", "r²SCAN": 0.11, "PBEsol": 0.112, "RPBE": 0.101, "LAK": 0.093}, {"member": "NiAl: Ga on the Ni site", "r²SCAN": 2.55, "PBEsol": 2.45, "RPBE": 2.45, "LAK": 2.7}, {"member": "NiSi: Ga on the Ni site", "r²SCAN": 11.3, "PBEsol": 10.7, "RPBE": 10.8, "LAK": 12.0}, {"member": "NiSi: Ga on the Si site", "r²SCAN": 1.17, "PBEsol": 1.12, "RPBE": 1.18, "LAK": 1.23}, {"member": "Rh: Ga on the Rh site", "r²SCAN": 3.17, "PBEsol": 3.22, "RPBE": 3.22, "LAK": 3.14}, {"member": "Ru: Ga on the Ru site", "r²SCAN": 7.12, "PBEsol": 7.17, "RPBE": 7.19, "LAK": 7.18}, {"member": "RuAl: Ga on the Al site", "r²SCAN": 0.391, "PBEsol": 0.359, "RPBE": 0.337, "LAK": 0.434}, {"member": "RuAl: Ga on the Ru site", "r²SCAN": 6.14, "PBEsol": 6.26, "RPBE": 6.35, "LAK": 6.05}, {"member": "Ta: Ga on the Ta site", "r²SCAN": 5.65, "PBEsol": 5.28, "RPBE": 5.65, "LAK": 6.51}, {"member": "TiSi2: Ga on the Si site", "r²SCAN": 2.39, "PBEsol": 2.32, "RPBE": 2.47, "LAK": 2.37}, {"member": "TiSi2: Ga on the Ti site", "r²SCAN": 33.1, "PBEsol": 34.1, "RPBE": 33.1, "LAK": 32.0}, {"member": "Al: Ga on the Al site", "r²SCAN": 0.245, "PBEsol": 0.208, "RPBE": 0.196, "LAK": 0.203}, {"member": "Co: Ga on the Co site"}, {"member": "Nb: Ga on the Nb site", "r²SCAN": 4.83, "PBEsol": 4.66, "RPBE": 4.83, "LAK": 5.2}, {"member": "W: Ga on the W site", "note": "Spin–orbit coupling, which these values lack, raises the small cell's by 44%.", "r²SCAN": 9.4, "PBEsol": 7.67, "RPBE": 8.58, "LAK": 13.8}, {"member": "Ag: Ga on the Ag site", "r²SCAN": 2.52, "PBEsol": 2.22, "RPBE": 2.64, "LAK": 3.28}, {"member": "Au: Ga on the Au site", "r²SCAN": 2.11, "PBEsol": 2.1, "RPBE": 2.36, "LAK": 2.4}, {"member": "Ni: Ga on the Ni site"}, {"member": "Pd: Ga on the Pd site"}, {"member": "Pt: Ga on the Pt site"}, {"member": "V: Ga on the V site"}]}]}